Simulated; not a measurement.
{"formula": "Y2ScZrO", "space_group": "P4/mmm", "property": "Bader charges", "method": {"name": "r²SCAN, with Bader's analysis of the density", "program": "our DFT code", "known_error": "In our tests on over 100 crystals, our DFT code's and VASP's mean charges of an element differed by 0.01 e in the median, and by about 0.3 e at most, in perchlorates, where our DFT code's match a calculation with all the electrons."}, "notes": ["A Bader charge is not an oxidation state: in a salt it's usually smaller, and in an alloy it also counts how the atoms share the space.", "Our own script averages the atoms' charges, and gives any maximum of the density on a bond between two like atoms of a non-metal or metalloid to those atoms.", "Electrons between the atoms, as in an electride, count as an atom's unless the density has a maximum there.", "The remaining notes are on the crystal's structure and ground state.", "r²SCAN can give a metal moments that are too large, or that the real one lacks, and can choose the wrong order."], "values": {"mean_charges_e": {"Y": 1.08, "Sc": 0.95, "Zr": -1.56, "O": -1.56}, "mean_basin_volumes_Å3": {"Y": 19.7, "Sc": 16.7, "Zr": 39.4, "O": 13.3}}, "structure": {"cell": {"a": 5.016, "c": 4.324}, "sites": [["Y", "2e", 0, 0.5, 0.5], ["Sc", "1a", 0, 0, 0], ["Zr", "1c", 0.5, 0.5, 0], ["O", "1b", 0, 0, 0.5]], "relaxed_in": "r²SCAN", "starting_structure": "a calculated one from the Alexandria database"}, "ground_state": {"method": "r²SCAN", "program": "our DFT code", "energy_above_hull_meV_per_atom": 109, "magnetic_order": "antiferromagnetic"}, "run_times": {"this_property": ["Our DFT code, r²SCAN single point with Bader charges (10 atoms, 392 k-points, spin-polarised): 12 s on 16 vCPUs (AMD EPYC)."]}}